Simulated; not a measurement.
{"material": "TaIr on ZnSe(001)", "family": "metallic compounds on III–V and II–VI semiconductors", "design": {"semiconductor": "ZnSe", "face": "(001)", "contact": "TaIr"}, "name": "TaIr on ZnSe(001)", "semiconductor": "ZnSe", "semiconductor_face": "(001)", "contact": "TaIr", "contact_structure": "relaxed from COD 1523600", "contact_space_group": "Pmma", "spin": "none, so any magnetic order is left out", "terminating_element": null, "segregated_element": null, "method": "Periodic cells of alternating semiconductor and contact, each with two interfaces and its own orientation of the contact, which takes the strain. The learned potential PET-MAD chose each cell's endings and arrangement. Our DFT code then relaxed all but the semiconductor's middle in r²SCAN (PAW, 480 eV). A barrier joins r²SCAN's Fermi level to the bulk's HSE06 band edges through the electrostatic potential in that middle, with spin–orbit coupling in the valence edge. It and the interface energy are means of the cell's two interfaces. The interface energy is against the bulk semiconductor and the strained contact, whose strain energy is the learned potential's, at the chemical potentials given, which are in the middle of any range that is left free, and against the pure element for any added atoms. That with no reservoir has each cell at the potentials that favour it least, of those that the two crystals allow. A relaxation has settled once its forces are under 0.12 eV/Å and the next step promises under 0.03 eV, or once they are under 0.35 eV/Å and two steps have gained under 0.03 eV.", "check_against_measurements": {"summary": "This method failed its comparison with measurements on such contacts. Against 47 published barriers of cleanly laid contacts on III–V crystals, nearly all pure metals and two on an antimony-covered face, it was 0.30 eV off (root mean square), and 0.19 eV too low on average. The difference between two contacts on one crystal was 0.22 eV off, which is worse than the 0.17 eV of predicting none, though the difference between two semiconductors under one metal did beat that. These compounds, the ordered alloys and interface energies are unchecked. So these values are this method's, and aren't known to be a real contact's.", "properties": {}}, "notes": ["every interface is clean and at 0 K; the search lets the outer 3 to 4 Å of each crystal mix, which for a reactive metal can take up most or all of the contact, as that may be only 11 Å thick", "the search is short and can miss the lowest arrangement, and the barriers have no image lowering or band bending", "the k-mesh is shifted to leave out the zone's centre, so states at a band's very edge aren't sampled; a negative barrier means that the Fermi level lies in the band, and its size is rough", "VASP supplied the band edges' small steps from the k-mesh to the true extrema, and the spin–orbit shift", "the comparison with measurements above has no II–VI crystal; in a separate one, electron barriers on ZnS, ZnTe and CdTe were nearly 0.4 eV too low"], "caution": "Some of these results are doubtful; see the notes after them.", "electron_barrier_eV": 1.48, "hole_barrier_eV": 0.81, "hse06_band_gap_eV": 2.29, "interface_energy_J_per_m2": 1.18, "interface_energy_with_no_reservoir_J_per_m2": 1.84, "values_are": "means over the cells", "cells_without_a_result": 0, "barrier_standard_error_eV": 0.22, "barrier_standard_error_is": "from the difference between a cell's two interfaces", "chemical_potentials_against_the_elements_eV": {"Zn": -0.85, "Se": -0.85, "Ta": -0.64, "Ir": -0.64}, "cells": [{"contact_face": "(100)", "contact_strains_percent": [-1.0, -2.1], "area_angstrom2": 80.3, "formula": "Ir54Se45Ta54Zn37", "electron_barrier_eV": 1.49, "hole_barrier_eV": 0.8, "interface_energy_J_per_m2": 1.13, "rough_electron_barriers_at_the_semiconductors_upper_and_lower_faces_from_the_field_in_its_middle_eV": [1.93, 1.04], "k_mesh": [6, 2, 1], "largest_force_eV_per_angstrom": 0.097, "relaxation_settled": true, "thickest_mixed_layer_angstrom": 0.0, "contact_atoms": 108, "contact_atoms_over_3.6_angstrom_from_the_semiconductors": 85, "structure_from_the_learned_potential": {"lattice_angstrom": [[4.007, 4.007, 0.0], [-12.022, 8.015, 0.0], [2.545, 1.265, 45.649]], "species": ["Ta", "Ta", "Ta", "Ta", "Ta", "Ta", "Ir", "Ir", "Ir", "Ir", "Ir", "Ir", "Ir", "Ir", "Ir", "Ir", "Ir", "Ir", "Ta", "Ta", "Ta", "Ta", "Ta", "Ta", "Se", "Se", "Se", "Se", "Zn", "Se", "Zn", "Zn", "Zn", "Se", "Se", "Se", "Se", "Se", "Zn", "Zn", "Zn", "Zn", "Zn", "Se", "Se", "Se", "Se", "Se", "Zn", "Zn", "Zn", "Zn", "Zn", "Se", "Se", "Se", "Se", "Se", "Zn", "Zn", "Zn", "Zn", "Zn", "Se", "Se", "Se", "Se", "Se", "Zn", "Zn", "Zn", "Zn", "Zn", "Se", "Se", "Se", "Se", "Se", "Zn", "Zn", "Zn", "Zn", "Zn", "Se", "Se", "Se", "Se", "Se", "Zn", "Zn", "Zn", "Zn", "Zn", "Se", "Se", "Se", "Se", "Se", "Zn", "Zn", "Zn", "Se", "Se", "Se", "Se", "Se", "Ta", "Ta", "Ta", "Ta", "Ta", "Ta", "Ir", "Ir", "Ir", "Ir", "Ir", "Ir", "Ir", "Ir", "Ir", "Ir", "Ir", "Ir", "Ta", "Ta", "Ta", "Ta", "Ta", "Ta", "Ta", "Ta", "Ta", "Ta", "Ta", "Ta", "Ir", "Ir", "Ir", "Ir", "Ir", "Ir", "Ir", "Ir", "Ir", "Ir", "Ir", "Ir", "Ta", "Ta", "Ta", "Ta", "Ta", "Ta", "Ta", "Ta", "Ta", "Ta", "Ta", "Ta", "Ir", "Ir", "Ir", "Ir", "Ir", "Ir", "Ta", "Ta", "Ta", "Ta", "Ta", "Ta", "Ir", "Ir", "Ir", "Ir", "Ir", "Ir", "Ir", "Ir", "Ir", "Ir", "Ir", "Ir", "Ta", "Ta", "Ta", "Ta", "Ta", "Ta"], "cartesian_positions_angstrom": [[-8.129, 8.149, -15.862], [-4.806, 4.842, -15.851], [-2.81, 6.835, -15.853], [-6.129, 10.155, -15.86], [0.557, 3.479, -15.839], [-1.447, 1.471, -15.835], [-2.126, 4.153, -15.55], [-8.796, 10.812, -15.529], [-10.803, 8.826, -15.496], [-0.155, 6.197, -15.489], [-7.474, 5.5, -15.498], [-5.479, 7.512, -15.479], [1.538, 4.503, -13.645], [-7.131, 9.149, -13.621], [-1.778, 7.83, -13.598], [-9.205, 7.224, -13.613], [-0.565, 2.613, -13.575], [-3.704, 5.745, -13.564], [-1.138, 5.194, -13.161], [-7.862, 11.855, -13.154], [-3.178, 3.16, -13.151], [-9.855, 9.863, -13.142], [-6.461, 6.503, -13.144], [-4.456, 8.505, -13.137], [-8.357, 6.4, -11.348], [0.207, 1.677, -11.341], [-4.548, 6.622, -11.327], [-7.946, 10.04, -11.291], [-6.109, 4.379, -11.091], [0.154, 5.84, -11.03], [2.02, 2.071, -9.634], [-6.04, 9.994, -9.517], [-1.619, 5.918, -9.259], [-6.015, 4.137, -8.637], [2.018, 4.138, -8.546], [-6.042, 7.861, -8.568], [-1.973, 3.762, -8.565], [-10.034, 8.053, -8.35], [0.024, 3.963, -7.127], [-4.085, 8.028, -7.155], [-3.862, 4.036, -7.099], [3.88, 4.011, -7.027], [-7.922, 8.019, -7.034], [-0.002, 2.007, -5.642], [-8.007, 5.986, -5.681], [-8.01, 10.018, -5.643], [-0.016, 6.014, -5.704], [-4.003, 6.032, -5.706], [-6.011, 10.018, -4.25], [-2.004, 6.011, -4.25], [-6.011, 6.011, -4.25], [2.004, 2.004, -4.25], [-2.004, 2.004, -4.25], [-10.018, 8.014, -2.834], [-2.004, 8.014, -2.834], [-6.011, 8.014, -2.834], [2.004, 4.007, -2.834], [-2.004, 4.007, -2.834], [-4.007, 8.014, -1.417], [0.0, 4.007, -1.417], [-4.007, 4.007, -1.417], [-8.014, 8.014, -1.417], [0.0, 0.0, -1.417], [-8.014, 6.011, 0.0], [0.0, 6.011, 0.0], [-4.007, 6.011, 0.0], [-8.014, 10.018, 0.0], [0.0, 2.004, 0.0], [-2.004, 6.011, 1.417], [2.004, 2.004, 1.417], [-2.004, 2.004, 1.417], [-6.011, 6.011, 1.417], [-6.011, 10.018, 1.417], [-2.004, 8.014, 2.834], [2.004, 4.007, 2.834], [-2.004, 4.007, 2.834], [-6.011, 8.014, 2.834], [-10.018, 8.014, 2.834], [0.0, 4.007, 4.25], [-8.014, 8.014, 4.25], [0.0, 0.0, 4.25], [-4.007, 4.007, 4.25], [-4.007, 8.014, 4.25], [-0.002, 6.017, 5.652], [-8.006, 10.017, 5.654], [-0.007, 2.001, 5.651], [-4.027, 6.009, 5.681], [-8.012, 6.009, 5.662], [2.004, 2.133, 7.037], [-6.006, 9.874, 7.066], [-2.013, 2.037, 7.108], [-1.992, 6.01, 7.116], [-6.039, 5.991, 7.158], [-9.997, 8.015, 8.374], [1.832, 4.036, 8.523], [-1.783, 4.0, 8.543], [-2.195, 7.99, 8.566], [-5.884, 8.006, 8.605], [-0.068, 0.082, 9.491], [-3.989, 4.175, 9.142], [-7.971, 8.034, 9.654], [-4.019, 5.93, 11.109], [-8.137, 10.137, 11.312], [0.196, 1.734, 11.395], [0.448, 5.498, 11.414], [-8.421, 6.238, 11.396], [0.32, 3.604, 13.145], [-1.674, 1.609, 13.158], [-8.303, 8.227, 13.136], [-6.314, 10.221, 13.149], [-3.007, 6.912, 13.226], [-4.985, 4.931, 13.24], [1.062, 0.861, 13.655], [-0.422, 6.359, 13.654], [2.991, 2.93, 13.667], [-7.557, 5.502, 13.699], [-5.651, 7.593, 13.776], [-2.314, 4.249, 13.748], [1.376, 4.553, 15.461], [-9.341, 7.267, 15.45], [-0.606, 2.53, 15.513], [-7.357, 9.275, 15.486], [-3.963, 5.9, 15.545], [-5.972, 3.891, 15.606], [0.025, -0.102, 15.968], [2.027, 1.907, 15.972], [-3.283, 3.212, 15.972], [-6.685, 6.631, 16.023], [-4.684, 8.644, 16.021], [-1.275, 5.214, 15.973], [0.162, 3.648, 18.032], [-3.184, 7.02, 18.025], [-6.503, 10.298, 18.007], [-1.842, 1.643, 18.031], [-5.189, 5.014, 18.03], [-8.509, 8.293, 18.003], [-2.531, 4.39, 18.322], [-5.826, 7.681, 18.419], [2.835, 3.015, 18.352], [-0.528, 6.393, 18.334], [-7.832, 5.677, 18.428], [0.829, 1.012, 18.356], [-0.458, 2.287, 20.511], [-3.812, 5.646, 20.491], [-7.148, 8.972, 20.512], [1.55, 4.287, 20.516], [-1.813, 7.654, 20.487], [-9.151, 6.968, 20.516], [-1.104, 4.944, 20.575], [-4.456, 8.29, 20.675], [-7.783, 11.613, 20.599], [-3.108, 2.94, 20.574], [-6.458, 6.289, 20.675], [-9.787, 9.608, 20.598], [0.931, 2.893, 22.923], [-2.397, 6.219, 22.896], [-5.76, 9.572, 22.935], [-1.072, 0.89, 22.923], [-4.401, 4.215, 22.896], [-7.763, 7.569, 22.935], [-1.706, 3.538, 22.888], [-5.043, 6.872, 22.922], [-8.396, 10.22, 22.896], [0.299, 5.541, 22.889], [-7.046, 4.868, 22.922], [-10.4, 8.218, 22.898], [-1.166, 4.997, 25.238], [-4.505, 8.332, 25.243], [-7.852, 11.678, 25.244], [-3.17, 2.993, 25.238], [-6.508, 6.328, 25.243], [-9.856, 9.674, 25.244], [-0.505, 2.335, 25.257], [-3.833, 5.664, 25.242], [-7.185, 9.012, 25.254], [1.5, 4.338, 25.259], [-1.829, 7.667, 25.242], [-9.188, 7.007, 25.252], [-2.738, 4.572, 27.599], [-6.075, 7.904, 27.587], [2.609, 3.228, 27.605], [-0.731, 6.572, 27.599], [-8.081, 5.904, 27.586], [0.601, 1.23, 27.6], [-0.1, 3.93, 27.591], [-3.436, 7.271, 27.571], [-6.781, 10.608, 27.571], [-2.103, 1.928, 27.589], [-5.441, 5.265, 27.57], [-8.785, 8.605, 27.57]]}, "structure_relaxed_in_r2scan": {"lattice_angstrom": [[4.007, 4.007, 0.0], [-12.022, 8.015, 0.0], [2.721, 1.145, 45.403]], "species": ["Ta", "Ta", "Ta", "Ta", "Ta", "Ta", "Ir", "Ir", "Ir", "Ir", "Ir", "Ir", "Ir", "Ir", "Ir", "Ir", "Ir", "Ir", "Ta", "Ta", "Ta", "Ta", "Ta", "Ta", "Se", "Se", "Se", "Se", "Zn", "Se", "Zn", "Zn", "Zn", "Se", "Se", "Se", "Se", "Se", "Zn", "Zn", "Zn", "Zn", "Zn", "Se", "Se", "Se", "Se", "Se", "Zn", "Zn", "Zn", "Zn", "Zn", "Se", "Se", "Se", "Se", "Se", "Zn", "Zn", "Zn", "Zn", "Zn", "Se", "Se", "Se", "Se", "Se", "Zn", "Zn", "Zn", "Zn", "Zn", "Se", "Se", "Se", "Se", "Se", "Zn", "Zn", "Zn", "Zn", "Zn", "Se", "Se", "Se", "Se", "Se", "Zn", "Zn", "Zn", "Zn", "Zn", "Se", "Se", "Se", "Se", "Se", "Zn", "Zn", "Zn", "Se", "Se", "Se", "Se", "Se", "Ta", "Ta", "Ta", "Ta", "Ta", "Ta", "Ir", "Ir", "Ir", "Ir", "Ir", "Ir", "Ir", "Ir", "Ir", "Ir", "Ir", "Ir", "Ta", "Ta", "Ta", "Ta", "Ta", "Ta", "Ta", "Ta", "Ta", "Ta", "Ta", "Ta", "Ir", "Ir", "Ir", "Ir", "Ir", "Ir", "Ir", "Ir", "Ir", "Ir", "Ir", "Ir", "Ta", "Ta", "Ta", "Ta", "Ta", "Ta", "Ta", "Ta", "Ta", "Ta", "Ta", "Ta", "Ir", "Ir", "Ir", "Ir", "Ir", "Ir", "Ta", "Ta", "Ta", "Ta", "Ta", "Ta", "Ir", "Ir", "Ir", "Ir", "Ir", "Ir", "Ir", "Ir", "Ir", "Ir", "Ir", "Ir", "Ta", "Ta", "Ta", "Ta", "Ta", "Ta"], "cartesian_positions_angstrom": [[-8.321, 8.35, -15.73], [-5.018, 5.061, -15.814], [-3.028, 7.056, -15.817], [-6.328, 10.352, -15.716], [0.383, 3.658, -15.716], [-1.615, 1.646, -15.704], [-2.333, 4.361, -15.558], [-9.012, 11.025, -15.4], [-10.997, 9.019, -15.414], [-0.365, 6.407, -15.5], [-7.664, 5.692, -15.485], [-5.666, 7.703, -15.479], [1.406, 4.609, -13.484], [-7.232, 9.248, -13.508], [-1.933, 7.989, -13.565], [-9.401, 7.421, -13.504], [-0.763, 2.798, -13.492], [-3.833, 5.882, -13.548], [-1.305, 5.381, -13.221], [-7.986, 12.015, -13.024], [-3.352, 3.342, -13.199], [-10.011, 9.988, -13.009], [-6.595, 6.656, -13.096], [-4.6, 8.658, -13.088], [-8.489, 6.564, -11.317], [0.0, 1.87, -11.264], [-4.645, 6.727, -11.324], [-8.011, 10.147, -11.236], [-6.249, 4.513, -11.113], [0.351, 5.695, -11.254], [1.941, 2.09, -9.649], [-6.13, 10.03, -9.459], [-1.556, 5.841, -9.352], [-5.982, 4.059, -8.736], [2.002, 4.145, -8.514], [-6.064, 7.879, -8.551], [-1.952, 3.719, -8.586], [-10.069, 8.098, -8.314], [0.022, 3.97, -7.106], [-4.074, 8.014, -7.183], [-3.822, 4.045, -7.102], [3.854, 4.022, -6.995], [-7.94, 8.023, -7.014], [-0.007, 2.023, -5.626], [-8.001, 5.971, -5.694], [-8.013, 10.02, -5.633], [-0.018, 6.027, -5.709], [-3.998, 6.032, -5.722], [-6.011, 10.018, -4.25], [-2.004, 6.011, -4.25], [-6.011, 6.011, -4.25], [2.004, 2.004, -4.25], [-2.004, 2.004, -4.25], [-10.018, 8.014, -2.834], [-2.004, 8.014, -2.834], [-6.011, 8.014, -2.834], [2.004, 4.007, -2.834], [-2.004, 4.007, -2.834], [-4.007, 8.014, -1.417], [0.0, 4.007, -1.417], [-4.007, 4.007, -1.417], [-8.014, 8.014, -1.417], [0.0, 0.0, -1.417], [-8.014, 6.011, 0.0], [0.0, 6.011, 0.0], [-4.007, 6.011, 0.0], [-8.014, 10.018, 0.0], [0.0, 2.004, 0.0], [-2.004, 6.011, 1.417], [2.004, 2.004, 1.417], [-2.004, 2.004, 1.417], [-6.011, 6.011, 1.417], [-6.011, 10.018, 1.417], [-2.004, 8.014, 2.834], [2.004, 4.007, 2.834], [-2.004, 4.007, 2.834], [-6.011, 8.014, 2.834], [-10.018, 8.014, 2.834], [0.0, 4.007, 4.25], [-8.014, 8.014, 4.25], [0.0, 0.0, 4.25], [-4.007, 4.007, 4.25], [-4.007, 8.014, 4.25], [0.004, 6.017, 5.652], [-8.007, 10.018, 5.649], [-0.01, 2.001, 5.651], [-4.024, 6.01, 5.674], [-8.006, 6.008, 5.652], [2.004, 2.14, 7.03], [-6.002, 9.864, 7.045], [-2.014, 2.048, 7.111], [-1.988, 6.006, 7.105], [-6.034, 5.986, 7.139], [-9.977, 8.003, 8.364], [1.828, 4.04, 8.524], [-1.778, 4.007, 8.56], [-2.207, 7.987, 8.548], [-5.878, 8.001, 8.582], [-0.054, 0.054, 9.451], [-3.996, 4.19, 9.091], [-7.958, 7.997, 9.652], [-4.166, 6.035, 11.059], [-8.141, 10.125, 11.306], [0.236, 1.674, 11.409], [0.461, 5.467, 11.434], [-8.353, 6.121, 11.38], [0.363, 3.548, 13.169], [-1.632, 1.545, 13.172], [-8.29, 8.167, 13.071], [-6.28, 10.188, 13.083], [-3.012, 6.849, 13.181], [-4.958, 4.904, 13.186], [1.13, 0.774, 13.617], [-0.473, 6.375, 13.559], [2.988, 2.912, 13.616], [-7.483, 5.392, 13.636], [-5.625, 7.533, 13.706], [-2.285, 4.183, 13.669], [1.47, 4.434, 15.552], [-9.27, 7.177, 15.436], [-0.529, 2.426, 15.57], [-7.282, 9.185, 15.456], [-3.9, 5.781, 15.537], [-5.938, 3.813, 15.588], [0.115, -0.203, 15.874], [2.117, 1.808, 15.882], [-3.239, 3.116, 15.811], [-6.666, 6.581, 15.917], [-4.657, 8.586, 15.928], [-1.221, 5.124, 15.816], [0.121, 3.764, 17.99], [-3.244, 7.102, 17.9], [-6.524, 10.367, 17.978], [-1.889, 1.756, 17.99], [-5.246, 5.091, 17.907], [-8.53, 8.368, 17.972], [-2.614, 4.49, 18.129], [-5.896, 7.75, 18.336], [2.77, 3.13, 18.212], [-0.613, 6.496, 18.154], [-7.909, 5.758, 18.348], [0.756, 1.134, 18.208], [-0.642, 2.493, 20.374], [-4.041, 5.892, 20.273], [-7.335, 9.169, 20.382], [1.368, 4.492, 20.376], [-2.037, 7.892, 20.279], [-9.34, 7.167, 20.385], [-1.323, 5.189, 20.442], [-4.66, 8.51, 20.623], [-7.968, 11.836, 20.482], [-3.33, 3.186, 20.442], [-6.664, 6.503, 20.621], [-9.973, 9.833, 20.483], [0.725, 3.132, 22.797], [-2.615, 6.461, 22.71], [-5.965, 9.823, 22.853], [-1.278, 1.13, 22.798], [-4.616, 4.454, 22.707], [-7.968, 7.818, 22.854], [-1.898, 3.762, 22.726], [-5.245, 7.093, 22.824], [-8.587, 10.446, 22.768], [0.106, 5.764, 22.725], [-7.247, 5.09, 22.828], [-10.59, 8.443, 22.764], [-1.314, 5.192, 25.036], [-4.663, 8.52, 25.129], [-8.015, 11.874, 25.089], [-3.319, 3.19, 25.036], [-6.664, 6.517, 25.129], [-10.018, 9.869, 25.092], [-0.674, 2.54, 25.12], [-3.972, 5.837, 25.07], [-7.353, 9.215, 25.151], [1.327, 4.546, 25.132], [-1.971, 7.841, 25.076], [-9.357, 7.212, 25.149], [-2.808, 4.692, 27.382], [-6.187, 8.064, 27.439], [2.504, 3.374, 27.424], [-0.805, 6.693, 27.386], [-8.193, 6.065, 27.436], [0.49, 1.383, 27.43], [-0.174, 4.044, 27.487], [-3.525, 7.414, 27.414], [-6.879, 10.761, 27.491], [-2.179, 2.049, 27.486], [-5.528, 5.41, 27.415], [-8.886, 8.749, 27.496]]}}, {"contact_face": "(100)", "contact_strains_percent": [3.0, -3.3], "area_angstrom2": 96.3, "formula": "Ir42Se54Ta42Zn45", "electron_barrier_eV": 1.48, "hole_barrier_eV": 0.81, "interface_energy_J_per_m2": 1.24, "k_mesh": [6, 2, 1], "largest_force_eV_per_angstrom": 0.063, "relaxation_settled": true, "thickest_mixed_layer_angstrom": 0.0, "contact_atoms": 84, "contact_atoms_over_3.6_angstrom_from_the_semiconductors": 57, "structure_from_the_learned_potential": {"lattice_angstrom": [[4.007, 4.007, 0.0], [-12.022, 12.022, 0.0], [-1.88, 5.582, 38.573]], "species": ["Ta", "Ta", "Ta", "Ta", "Ta", "Ta", "Ta", "Ir", "Ir", "Ir", "Ir", "Ir", "Ir", "Ir", "Ir", "Ir", "Ir", "Ir", "Ir", "Ir", "Ir", "Ta", "Ta", "Ta", "Ta", "Ta", "Ta", "Ta", "Se", "Se", "Se", "Se", "Se", "Se", "Zn", "Zn", "Zn", "Zn", "Se", "Se", "Se", "Se", "Se", "Se", "Zn", "Zn", "Zn", "Zn", "Zn", "Zn", "Se", "Se", "Se", "Se", "Se", "Se", "Zn", "Zn", "Zn", "Zn", "Zn", "Zn", "Se", "Se", "Se", "Se", "Se", "Se", "Zn", "Zn", "Zn", "Zn", "Zn", "Zn", "Se", "Se", "Se", "Se", "Se", "Se", "Zn", "Zn", "Zn", "Zn", "Zn", "Zn", "Se", "Se", "Se", "Se", "Se", "Se", "Zn", "Zn", "Zn", "Zn", "Zn", "Zn", "Se", "Se", "Se", "Se", "Se", "Se", "Zn", "Zn", "Zn", "Zn", "Zn", "Zn", "Se", "Se", "Se", "Se", "Se", "Se", "Zn", "Zn", "Zn", "Se", "Se", "Zn", "Zn", "Se", "Se", "Se", "Se", "Ta", "Ta", "Ta", "Ta", "Ta", "Ta", "Ta", "Ir", "Ir", "Ir", "Ir", "Ir", "Ir", "Ir", "Ir", "Ir", "Ir", "Ir", "Ir", "Ir", "Ir", "Ta", "Ta", "Ta", "Ta", "Ta", "Ta", "Ta", "Ta", "Ta", "Ta", "Ta", "Ta", "Ta", "Ta", "Ir", "Ir", "Ir", "Ir", "Ir", "Ir", "Ir", "Ir", "Ir", "Ir", "Ir", "Ir", "Ir", "Ir", "Ta", "Ta", "Ta", "Ta", "Ta", "Ta", "Ta"], "cartesian_positions_angstrom": [[2.081, 3.313, -16.027], [-8.215, 10.224, -16.039], [-5.334, 9.676, -16.05], [-7.08, 14.795, -16.02], [-3.659, 4.51, -16.038], [-0.786, 3.891, -16.067], [-2.516, 9.132, -16.015], [1.158, 5.904, -15.761], [-1.709, 6.523, -15.821], [-0.016, 1.286, -15.658], [-6.281, 12.201, -15.661], [-9.138, 12.796, -15.624], [-7.449, 7.621, -15.581], [-4.594, 7.063, -15.649], [0.621, 3.592, -13.908], [-2.198, 4.18, -13.897], [-9.725, 10.509, -13.845], [-6.804, 9.896, -13.825], [-8.525, 15.168, -13.779], [-1.152, 8.602, -13.78], [-4.031, 9.206, -13.748], [-1.464, 1.624, -13.239], [-0.251, 6.149, -13.471], [-3.103, 6.737, -13.489], [-7.719, 12.381, -13.32], [-10.64, 13.069, -13.258], [-4.824, 12.038, -13.269], [-6.016, 7.313, -13.283], [-8.02, 10.173, -11.59], [-8.639, 13.928, -11.584], [-4.496, 5.803, -11.622], [-3.934, 10.391, -11.506], [0.026, 1.973, -11.18], [0.584, 5.692, -11.258], [-6.334, 10.129, -9.71], [2.127, 6.039, -9.379], [-6.122, 5.983, -9.603], [-10.037, 13.963, -9.464], [-2.035, 7.874, -8.637], [-6.04, 12.184, -8.627], [-9.998, 11.82, -8.556], [-1.982, 4.203, -8.556], [-6.021, 8.077, -8.489], [2.045, 3.964, -8.237], [-7.994, 12.002, -7.155], [-0.018, 8.045, -7.201], [-4.144, 12.016, -7.111], [-11.838, 11.975, -6.992], [-0.136, 4.038, -7.0], [-3.891, 8.027, -7.089], [-8.016, 10.008, -5.68], [-8.003, 13.967, -5.64], [-4.018, 6.014, -5.689], [-4.009, 10.027, -5.68], [0.004, 1.997, -5.64], [-0.005, 6.071, -5.664], [-2.004, 10.018, -4.25], [-6.011, 10.018, -4.25], [2.004, 6.011, -4.25], [-2.004, 6.011, -4.25], [-6.011, 14.025, -4.25], [2.004, 2.004, -4.25], [-6.011, 8.014, -2.834], [-6.011, 12.022, -2.834], [-2.004, 4.007, -2.834], [-2.004, 8.014, -2.834], [-10.018, 12.022, -2.834], [2.004, 4.007, -2.834], [0.0, 8.014, -1.417], [-4.007, 8.014, -1.417], [4.007, 4.007, -1.417], [0.0, 4.007, -1.417], [-4.007, 12.022, -1.417], [-8.014, 12.022, -1.417], [-4.007, 6.011, 0.0], [-4.007, 10.018, 0.0], [0.0, 2.004, 0.0], [0.0, 6.011, 0.0], [-8.014, 10.018, 0.0], [-8.014, 14.025, 0.0], [2.004, 6.011, 1.417], [-2.004, 6.011, 1.417], [-6.011, 14.025, 1.417], [2.004, 2.004, 1.417], [-2.004, 10.018, 1.417], [-6.011, 10.018, 1.417], [-2.004, 4.007, 2.834], [-2.004, 8.014, 2.834], [-10.018, 12.022, 2.834], [2.004, 4.007, 2.834], [-6.011, 8.014, 2.834], [-6.011, 12.022, 2.834], [4.007, 4.007, 4.25], [0.0, 4.007, 4.25], [-4.007, 12.022, 4.25], [-8.014, 12.022, 4.25], [0.0, 8.014, 4.25], [-4.007, 8.014, 4.25], [0.036, 1.991, 5.67], [-0.003, 6.029, 5.622], [-8.035, 10.023, 5.718], [-7.998, 14.019, 5.718], [-4.006, 5.992, 5.622], [-4.05, 10.03, 5.668], [-2.008, 9.938, 7.035], [-2.005, 2.087, 7.042], [-2.002, 6.011, 7.052], [-10.02, 10.019, 7.173], [-6.033, 9.861, 7.127], [2.022, 2.157, 7.13], [-5.72, 7.875, 8.462], [1.708, 4.144, 8.463], [-1.796, 4.054, 8.509], [-2.227, 7.971, 8.499], [-6.074, 12.026, 8.636], [-9.958, 12.015, 8.637], [-4.016, 4.03, 9.026], [-7.836, 7.84, 9.39], [-0.183, 0.173, 9.392], [-7.451, 9.773, 10.942], [-8.575, 14.268, 10.944], [-9.555, 11.602, 11.12], [-6.463, 12.454, 11.114], [-4.077, 10.065, 11.378], [0.074, 1.938, 11.383], [-4.938, 5.47, 11.419], [0.941, 6.525, 11.43], [1.81, 2.775, 13.069], [-5.812, 9.231, 13.068], [-1.158, 3.421, 13.133], [-2.839, 8.588, 13.131], [-7.386, 14.293, 13.195], [-8.639, 9.749, 13.189], [-4.003, 3.999, 13.214], [-4.761, 6.792, 13.542], [0.805, 5.214, 13.556], [-3.677, 11.257, 13.607], [-0.291, 0.756, 13.62], [-1.978, 6.002, 13.604], [-9.414, 12.307, 13.689], [-6.56, 11.74, 13.678], [-4.295, 8.911, 15.45], [0.274, 3.156, 15.466], [-8.875, 14.626, 15.504], [-7.159, 9.484, 15.49], [-2.585, 3.708, 15.499], [-1.447, 8.356, 15.501], [-10.019, 10.053, 15.595], [-6.223, 6.9, 15.782], [-3.376, 6.321, 15.788], [2.307, 5.189, 15.8], [-0.536, 5.754, 15.795], [-10.853, 12.635, 15.845], [-5.079, 11.47, 15.838], [-7.958, 12.055, 15.876], [-1.043, 4.178, 18.046], [1.819, 3.616, 18.052], [-3.901, 4.743, 18.042], [-5.599, 9.909, 18.058], [-2.755, 9.34, 18.031], [-8.456, 10.471, 18.091], [-7.334, 15.057, 18.078], [-0.183, 1.668, 18.001], [-9.334, 13.121, 18.01], [0.962, 6.234, 18.005], [-4.745, 7.379, 17.975], [-1.894, 6.811, 17.981], [-3.584, 11.966, 17.993], [-6.454, 12.54, 18.034], [0.515, 4.701, 20.357], [3.375, 4.134, 20.341], [-2.35, 5.258, 20.327], [-4.044, 10.429, 20.347], [-5.191, 5.832, 20.326], [-6.911, 11.017, 20.373], [-9.78, 11.586, 20.333], [-1.647, 2.663, 20.342], [1.218, 2.094, 20.336], [-0.509, 7.228, 20.333], [-6.177, 8.391, 20.3], [-3.339, 7.802, 20.293], [-5.048, 12.982, 20.348], [-7.936, 13.548, 20.351]]}, "structure_relaxed_in_r2scan": {"lattice_angstrom": [[4.007, 4.007, 0.0], [-12.022, 12.022, 0.0], [-1.914, 5.669, 38.45]], "species": ["Ta", "Ta", "Ta", "Ta", "Ta", "Ta", "Ta", "Ir", "Ir", "Ir", "Ir", "Ir", "Ir", "Ir", "Ir", "Ir", "Ir", "Ir", "Ir", "Ir", "Ir", "Ta", "Ta", "Ta", "Ta", "Ta", "Ta", "Ta", "Se", "Se", "Se", "Se", "Se", "Se", "Zn", "Zn", "Zn", "Zn", "Se", "Se", "Se", "Se", "Se", "Se", "Zn", "Zn", "Zn", "Zn", "Zn", "Zn", "Se", "Se", "Se", "Se", "Se", "Se", "Zn", "Zn", "Zn", "Zn", "Zn", "Zn", "Se", "Se", "Se", "Se", "Se", "Se", "Zn", "Zn", "Zn", "Zn", "Zn", "Zn", "Se", "Se", "Se", "Se", "Se", "Se", "Zn", "Zn", "Zn", "Zn", "Zn", "Zn", "Se", "Se", "Se", "Se", "Se", "Se", "Zn", "Zn", "Zn", "Zn", "Zn", "Zn", "Se", "Se", "Se", "Se", "Se", "Se", "Zn", "Zn", "Zn", "Zn", "Zn", "Zn", "Se", "Se", "Se", "Se", "Se", "Se", "Zn", "Zn", "Zn", "Se", "Se", "Zn", "Zn", "Se", "Se", "Se", "Se", "Ta", "Ta", "Ta", "Ta", "Ta", "Ta", "Ta", "Ir", "Ir", "Ir", "Ir", "Ir", "Ir", "Ir", "Ir", "Ir", "Ir", "Ir", "Ir", "Ir", "Ir", "Ta", "Ta", "Ta", "Ta", "Ta", "Ta", "Ta", "Ta", "Ta", "Ta", "Ta", "Ta", "Ta", "Ta", "Ir", "Ir", "Ir", "Ir", "Ir", "Ir", "Ir", "Ir", "Ir", "Ir", "Ir", "Ir", "Ir", "Ir", "Ta", "Ta", "Ta", "Ta", "Ta", "Ta", "Ta"], "cartesian_positions_angstrom": [[2.215, 3.032, -15.96], [-8.203, 9.963, -15.982], [-5.365, 9.436, -16.004], [-6.987, 14.531, -15.988], [-3.59, 4.272, -15.964], [-0.705, 3.597, -16.015], [-2.511, 8.922, -15.925], [1.198, 5.599, -15.74], [-1.651, 6.326, -15.834], [0.08, 1.029, -15.618], [-6.242, 11.945, -15.592], [-9.078, 12.508, -15.524], [-7.421, 7.382, -15.528], [-4.568, 6.8, -15.636], [0.713, 3.388, -13.825], [-2.119, 3.988, -13.883], [-9.67, 10.207, -13.762], [-6.764, 9.682, -13.769], [-8.405, 14.967, -13.688], [-1.144, 8.298, -13.764], [-4.049, 8.951, -13.715], [-1.364, 1.383, -13.238], [-0.166, 5.887, -13.49], [-3.121, 6.512, -13.477], [-7.686, 12.113, -13.279], [-10.582, 12.844, -13.206], [-4.687, 11.763, -13.197], [-5.966, 7.02, -13.2], [-8.047, 9.912, -11.561], [-8.492, 13.678, -11.526], [-4.435, 5.481, -11.605], [-3.951, 10.094, -11.439], [0.216, 2.31, -11.464], [0.824, 5.96, -11.29], [-6.259, 10.064, -9.701], [1.932, 6.089, -9.143], [-6.069, 5.917, -9.657], [-10.086, 13.957, -9.567], [-2.005, 7.838, -8.594], [-6.056, 12.157, -8.658], [-10.038, 11.825, -8.602], [-1.952, 4.276, -8.49], [-6.017, 8.004, -8.502], [2.051, 3.932, -8.256], [-8.021, 11.992, -7.19], [-0.021, 8.077, -7.156], [-4.161, 12.002, -7.126], [-11.826, 11.963, -6.99], [-0.116, 4.03, -6.945], [-3.885, 8.026, -7.087], [-8.021, 10.004, -5.702], [-8.004, 13.949, -5.654], [-4.017, 6.029, -5.667], [-4.014, 10.024, -5.684], [0.005, 1.979, -5.636], [0.006, 6.083, -5.648], [-2.004, 10.018, -4.25], [-6.011, 10.018, -4.25], [2.004, 6.011, -4.25], [-2.004, 6.011, -4.25], [-6.011, 14.025, -4.25], [2.004, 2.004, -4.25], [-6.011, 8.014, -2.834], [-6.011, 12.022, -2.834], [-2.004, 4.007, -2.834], [-2.004, 8.014, -2.834], [-10.018, 12.022, -2.834], [2.004, 4.007, -2.834], [0.0, 8.014, -1.417], [-4.007, 8.014, -1.417], [4.007, 4.007, -1.417], [0.0, 4.007, -1.417], [-4.007, 12.022, -1.417], [-8.014, 12.022, -1.417], [-4.007, 6.011, 0.0], [-4.007, 10.018, 0.0], [0.0, 2.004, 0.0], [0.0, 6.011, 0.0], [-8.014, 10.018, 0.0], [-8.014, 14.025, 0.0], [2.004, 6.011, 1.417], [-2.004, 6.011, 1.417], [-6.011, 14.025, 1.417], [2.004, 2.004, 1.417], [-2.004, 10.018, 1.417], [-6.011, 10.018, 1.417], [-2.004, 4.007, 2.834], [-2.004, 8.014, 2.834], [-10.018, 12.022, 2.834], [2.004, 4.007, 2.834], [-6.011, 8.014, 2.834], [-6.011, 12.022, 2.834], [4.007, 4.007, 4.25], [0.0, 4.007, 4.25], [-4.007, 12.022, 4.25], [-8.014, 12.022, 4.25], [0.0, 8.014, 4.25], [-4.007, 8.014, 4.25], [0.034, 1.99, 5.66], [0.004, 6.03, 5.625], [-8.036, 10.021, 5.714], [-7.993, 14.023, 5.714], [-4.015, 5.992, 5.626], [-4.042, 10.031, 5.662], [-2.019, 9.948, 7.048], [-1.99, 2.075, 7.042], [-2.007, 6.013, 7.033], [-10.019, 10.02, 7.18], [-6.026, 9.862, 7.112], [2.018, 2.159, 7.111], [-5.7, 7.892, 8.469], [1.687, 4.131, 8.464], [-1.768, 4.058, 8.505], [-2.238, 7.965, 8.513], [-6.088, 12.007, 8.626], [-9.945, 12.042, 8.626], [-4.006, 3.997, 8.857], [-7.842, 7.892, 9.325], [-0.178, 0.138, 9.319], [-7.616, 9.842, 10.908], [-8.421, 14.219, 10.911], [-9.566, 11.783, 11.146], [-6.47, 12.277, 11.144], [-4.1, 10.148, 11.365], [0.077, 1.877, 11.353], [-4.94, 5.541, 11.401], [0.933, 6.5, 11.394], [1.772, 2.733, 13.042], [-5.803, 9.288, 13.056], [-1.171, 3.378, 13.095], [-2.841, 8.655, 13.09], [-7.421, 14.254, 13.238], [-8.612, 9.786, 13.234], [-3.99, 4.024, 13.131], [-4.746, 6.854, 13.502], [0.742, 5.15, 13.459], [-3.677, 11.318, 13.624], [-0.359, 0.698, 13.601], [-1.982, 6.033, 13.501], [-9.487, 12.28, 13.712], [-6.564, 11.769, 13.712], [-4.271, 8.909, 15.434], [0.243, 3.191, 15.479], [-8.916, 14.631, 15.552], [-7.157, 9.456, 15.535], [-2.595, 3.774, 15.462], [-1.431, 8.378, 15.438], [-10.038, 10.033, 15.639], [-6.191, 6.9, 15.725], [-3.303, 6.357, 15.692], [2.208, 5.256, 15.718], [-0.544, 5.81, 15.697], [-10.954, 12.673, 15.827], [-5.107, 11.427, 15.853], [-8.022, 12.052, 15.881], [-1.08, 4.091, 17.908], [1.815, 3.532, 17.925], [-3.993, 4.641, 17.915], [-5.585, 9.791, 18.024], [-2.795, 9.228, 17.963], [-8.446, 10.361, 18.023], [-7.337, 14.948, 17.987], [-0.218, 1.596, 18.018], [-9.357, 13.037, 18.017], [0.942, 6.169, 18.03], [-4.728, 7.253, 17.926], [-1.901, 6.693, 17.972], [-3.568, 11.862, 17.984], [-6.466, 12.436, 18.03], [0.509, 4.416, 20.158], [3.373, 3.896, 20.204], [-2.341, 4.935, 20.137], [-3.99, 10.227, 20.308], [-5.15, 5.572, 20.209], [-6.869, 10.806, 20.332], [-9.762, 11.346, 20.252], [-1.619, 2.362, 20.404], [1.288, 1.83, 20.352], [-0.505, 6.933, 20.386], [-6.012, 8.132, 20.237], [-3.236, 7.529, 20.269], [-4.977, 12.742, 20.287], [-7.877, 13.324, 20.335]]}}], "notes_on_the_results": {"notes": ["in cells 1 and 2 the two interfaces together are rich in the semiconductor's anions, as the search could choose among a face's endings and add atoms; a real contact with fewer to draw on could have another barrier", "the search could add or remove atoms at the chemical potentials given, as if from a reservoir, and the interface energy includes what that gained; had the two crystals been their only source, with pure elements left over, the same cells would give 1.84 J/m², or less if those elements reacted in turn", "the calculated gap is 0.2 to 0.4 eV narrower than the measured one"]}, "run_times": ["structure search with the learned potential PET-MAD, 3 runs (156 to 190 atoms): 1,089 to 1,335 s each on 16 vCPUs (AMD EPYC).", "r²SCAN relaxation in our DFT code, 2 runs (183 to 190 atoms): 697 to 737 s each on 60 vCPUs (AMD EPYC, Intel Xeon).", "r²SCAN single point in our DFT code (190 atoms): 971 s on 60 vCPUs (Intel Xeon).", "r²SCAN single point in our DFT code (183 atoms): 510 s on 60 vCPUs (Intel Xeon)."]}